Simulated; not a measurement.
{"formula": "GaCr3VTe8", "space_group": "R3m", "property": "electric field gradients and quadrupole couplings", "method": {"name": "r²SCAN+rVV10", "program": "dft", "known_error": "In our tests on 74 crystals, none a known magnet or with a U, 83 quadrupole couplings lay typically 10% from the measured ones, but small ones can be far off, and in four salts with nearly degenerate d orbitals Fe's Mössbauer splittings were mostly 1.6 to 3 times too large."}, "notes": ["The gradients are for atoms at rest. Vzz is the tensor's principal value of largest size. A coupling is the size of eQVzz/h, for the isotope's tabulated quadrupole moment Q (Stone, IAEA, INDC(NDS)-0833, 2021). A site's number counts its element's sites in the structure's order.", "Spin–orbit coupling is left out, which can move the gradients at and beside Te. In our tests it moved some heavy elements' by next to nothing, and Bi's in Bi₂Se₃ by over half.", "The gradients are those of the magnetic state, whose order, uneven filling of the orbitals or slight distortion can give a site a gradient or an asymmetry that the structure's symmetry forbids. Where it makes a site's atoms differ, the largest is given. An NQR line leaves out the hyperfine field of that order, which would split it.", "The remaining notes are on the crystal's structure and ground state.", "r²SCAN+rVV10 can give a metal moments that are too large, or that the real one lacks, and can choose the wrong order."], "caution": "The crystal's structure or ground state is in some doubt; see the notes after the results.", "structure": {"cell": {"a": 7.923, "c": 19.185}, "sites": [["Ga", "3a", 0, 0, 0], ["Cr", "9b", 0.1568, 0.8432, 0.4583], ["V", "3a", 0, 0, 0.6056], ["Te", "3a", 0, 0, 0.3743], ["Te", "3a", 0, 0, 0.8635], ["Te", "9b", 0.1505, 0.8495, 0.7075], ["Te", "9b", 0.1645, 0.8355, 0.2031]], "relaxed_in": "r²SCAN+rVV10", "starting_structure": "a calculated one, made by putting other elements into a structure from the Materials Project or the Crystallography Open Database and relaxing it with the learned potential PET-OMat"}, "values": {"sites": {"Ga": {"Vzz_1e21_V_per_m2": 0.35, "asymmetry": 0.0, "Vzz_axis": "along c (towards a neighbouring Te)", "isotope": "69Ga", "quadrupole_coupling_size_MHz": 1.45, "highest_NQR_line_MHz": 0.723}, "Cr": {"Vzz_1e21_V_per_m2": 0.67, "asymmetry": 0.72, "isotope": "53Cr", "quadrupole_coupling_size_MHz": 2.45, "highest_NQR_line_MHz": 1.32}, "V": {"Vzz_1e21_V_per_m2": 1.38, "asymmetry": 0.0, "isotope": "51V", "quadrupole_coupling_size_MHz": 1.73, "highest_NQR_line_MHz": 0.371}, "Te1": {"Vzz_1e21_V_per_m2": -8.62, "asymmetry": 0.0}, "Te2": {"Vzz_1e21_V_per_m2": 23.5, "asymmetry": 0.0}, "Te3": {"Vzz_1e21_V_per_m2": 23.7, "asymmetry": 0.25}, "Te4": {"Vzz_1e21_V_per_m2": -14.5, "asymmetry": 0.23}}}, "ground_state": {"method": "r²SCAN+rVV10", "program": "dft", "energy_above_hull_meV_per_atom": 20, "magnetic_order": "ferromagnetic"}, "notes_on_the_results": {"notes": ["By Löwdin's projections, Ga's p orbital along the axis of Vzz holds 0.63 electrons, and the two across it 0.64 each on average. These counts move charge from anions to cations, so they compare only between sites with like neighbours, and to about 0.03 electron. In our tests an imbalance of under 0.2 electron followed the gradient poorly.", "At Cr, V, Te1, Te2, Te3 and Te4, a coarser mesh of k-points may change the gradient by up to a quarter, or by 0.04 × 10²¹ V/m² where it is small.", "The remaining notes are on the crystal's structure and ground state.", "The V ions lie on a symmetry axis and, by a rough count from the net moment, may have their d level partly filled, and no run started from a Jahn–Teller distortion that alternates from ion to ion. So r²SCAN+rVV10 could have missed a gap that needs such a distortion, or an order of the orbitals or charges.", "Spin–orbit coupling takes the ground state's density of states at the Fermi level from 0.15 to 0.26 per eV per atom."]}, "run_times": {"this_property": ["r²SCAN+rVV10 single point with electric field gradients, 2 runs (13 atoms, spin-polarised): 83 s (7×7×7 k-mesh) and 98 s (8×8×8 k-mesh) on 16 vCPUs (AMD EPYC).", "r²SCAN+rVV10 single point (13 atoms, 7×7×7 k-mesh, spin-polarised): 94 s on 16 vCPUs (AMD EPYC).", "Together these used 73 vCPU-minutes."]}}